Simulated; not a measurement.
{"material": "amorphous Al₈₅Sc₉Zr₆ oxide", "family": "amorphous high-κ oxides", "design": {"base": "Al", "second": "Sc", "second_percent": 9, "third": "Zr", "third_percent": 6, "fourth": null, "fourth_percent": 0, "nitrogen": 0}, "nominal_atomic_percent": {"Al": 33.6, "O": 60.47, "Sc": 3.56, "Zr": 2.37}, "method": "One cell of this glass, which learned potentials quenched from the melt and DFT then relaxed. One cell's values scatter about the glass's. Springs kept the hot anions from pairing. So fast a quench leaves more disorder than a real glass has, and the composition may really crystallise or unmix. VASP then calculated the cells in r²SCAN+rVV10 at one k-point, without spin. A cell counts as relaxed if no force is over 0.15 eV/Å. A learned potential proposes how the ions follow a strain or a field, and directions in which it slides are pinned. That can leave one cell's modulus a fifth too high. The moduli are Voigt's averages, an upper bound. Neighbours are counted within 1.32 times the cation's usual distance to its three nearest anions, and their means are over the cations. The mean bond length averages each kind of bond's median. The formation energy is from the elements' crystals and molecules, whose runs had their own cutoff and k-meshes, with no correction. The electrons' responses are plain r²SCAN's. The spectrum is of independent electrons on a finer mesh, with the empty bands raised by HSE06's shift. Tauc's line is fitted where α is 30,000 to 200,000 per cm, and no gap is given where it ends well below the cells' lowest transitions. The index is at 633 nm, from ε∞ in a finite field, with that spectrum's dispersion.", "check_against_measurements": {"summary": "Against measurements on dense films and bulk glasses of oxides and oxynitrides, this method's mean error, and its root-mean-square error in a change, were: density 1% low and 5% (45 cases); Young's modulus 18% low and 21% (29 cases); index 1% high and 3% (34 cases); dielectric constant κ 3% low and 37% (76 cases); Tauc gap 13% low and 23% (31 cases, and 1 with no value). Over amorphous materials of all sorts, they were 1% high and 2% for 50 bond lengths, and 1% high and 13% for 53 coordination numbers. No formation energy or thermal conductivity was compared.", "properties": {"density": {"bar": "met", "least_change_taken_as_resolved": "12%"}, "Young's modulus": {"bar": "missed, with an error in a change of 21% (23% among films), against a bar of 11% and 64% for predicting no change", "least_change_taken_as_resolved": "26%"}, "refractive index": {"bar": "missed, with an error in a change of 4.1% among films, against a bar of 3.5% and 19% for predicting no change", "least_change_taken_as_resolved": "7%"}, "dielectric constant κ": {"bar": "missed, with an error in a change of 37% (45% among films), against a bar of 15% and 90% for predicting no change", "least_change_taken_as_resolved": "57%"}, "Tauc gap": {"bar": "missed, with an error in a change of 23%, against a bar of 9% and 39% for predicting no change", "least_change_taken_as_resolved": "26%"}, "mean bond length": {"bar": "missed, with an error in a change of 2.7% among films, against a bar of 2% and 22% for predicting no change", "least_change_taken_as_resolved": "4%"}, "mean coordination number": {"bar": "missed, with an error in a change of 13% (15% among films), against a bar of 10% and 69% for predicting no change", "least_change_taken_as_resolved": "17%"}}}, "atoms_in_the_cell": {"Al": 34, "O": 61, "Sc": 4, "Zr": 2}, "density_g_per_cm3": 3.454, "youngs_modulus_gpa": 164.064, "mean_coordination": 4.825, "mean_bond_length_angstrom": 1.871, "formation_energy_ev_per_atom": -3.313, "bulk_modulus_gpa": 128.467, "shear_modulus_gpa": 63.731, "failures": [], "structure_from_the_learned_potential": {"cubic_cell_side_angstrom": 10.266, "positions_angstrom": {"Al": [[5.646, 9.167, 3.204], [0.005, 3.203, 2.928], [4.327, 5.259, 7.549], [6.494, 10.12, 5.959], [2.777, 2.578, 2.634], [2.976, 3.417, 5.668], [9.786, 0.812, 9.168], [7.61, 3.13, 1.707], [1.685, 5.422, 3.452], [8.122, 2.428, 5.284], [9.57, 6.411, 3.388], [4.431, 6.667, 2.788], [6.98, 5.801, 9.275], [1.197, 0.517, 4.307], [1.369, 0.033, 1.29], [2.355, 1.967, 9.869], [9.829, 3.858, 9.979], [0.437, 4.249, 5.821], [6.959, 5.406, 3.737], [7.999, 7.62, 1.48], [5.452, 2.47, 3.586], [2.33, 7.234, 8.28], [0.787, 7.017, 0.307], [3.964, 0.425, 4.902], [0.372, 7.289, 6.241], [3.428, 7.43, 5.349], [8.304, 5.007, 6.922], [5.697, 2.524, 6.909], [4.787, 4.037, 0.79], [9.371, 10.106, 6.335], [1.759, 1.276, 7.182], [7.293, 3.061, 8.995], [2.14, 4.738, 9.552], [0.914, 8.195, 2.814]], "O": [[4.646, 5.681, 1.402], [0.567, 5.303, 10.109], [1.101, 3.124, 9.318], [3.694, 2.361, 4.414], [8.523, 9.835, 9.297], [9.881, 10.257, 4.698], [7.083, 9.17, 1.911], [3.447, 3.562, 10.011], [6.925, 9.12, 4.565], [10.072, 5.674, 6.714], [6.16, 1.655, 8.573], [6.75, 7.104, 0.185], [8.786, 2.226, 9.492], [8.038, 6.147, 2.568], [2.32, 0.43, 5.686], [6.224, 8.952, 7.205], [6.673, 3.829, 3.042], [5.727, 6.614, 3.925], [6.364, 2.624, 5.183], [0.448, 7.254, 4.486], [1.241, 2.096, 3.617], [1.343, 8.554, 1.089], [7.576, 6.548, 7.74], [6.822, 3.854, 7.453], [7.927, 0.853, 6.195], [2.568, 1.389, 1.32], [4.294, 3.632, 6.805], [10.136, 4.703, 3.985], [3.059, 1.178, 8.364], [4.286, 8.899, 4.781], [5.224, 5.68, 9.005], [9.114, 3.474, 6.236], [5.302, 9.562, 10.037], [4.631, 6.495, 6.317], [6.517, 3.679, 0.299], [2.983, 6.682, 3.74], [3.737, 8.279, 8.541], [5.21, 0.633, 3.546], [9.332, 8.421, 6.673], [9.31, 8.317, 2.763], [8.81, 2.234, 3.69], [5.019, 0.833, 6.33], [0.68, 7.647, 8.709], [4.474, 2.997, 2.183], [0.752, 6.45, 2.25], [8.386, 4.644, 9.138], [2.626, 5.439, 7.953], [1.83, 4.04, 2.357], [9.251, 7.354, 0.294], [7.673, 5.672, 5.316], [2.083, 4.784, 5.1], [1.062, 0.586, 9.883], [4.612, 8.236, 2.033], [2.093, 7.647, 6.483], [10.0, 0.54, 1.84], [1.842, 9.68, 3.163], [7.268, 1.413, 1.714], [9.313, 3.57, 1.45], [0.127, 0.68, 7.47], [2.671, 6.593, 10.121], [1.512, 2.859, 6.464]], "Sc": [[4.643, 10.043, 8.248], [6.931, 0.298, 0.065], [6.483, 7.305, 5.986], [8.95, 7.948, 8.693]], "Zr": [[8.563, 0.091, 2.957], [4.621, 7.507, 0.03]]}}, "structure_relaxed_by_dft": {"cubic_cell_side_angstrom": 10.273, "positions_angstrom": {"Al": [[5.649, 9.186, 3.192], [10.272, 3.211, 2.935], [4.323, 5.257, 7.555], [6.499, 10.125, 5.954], [2.777, 2.584, 2.64], [2.976, 3.419, 5.67], [9.796, 0.813, 9.174], [7.616, 3.126, 1.711], [1.688, 5.431, 3.454], [8.126, 2.429, 5.287], [9.576, 6.424, 3.396], [4.439, 6.674, 2.785], [6.985, 5.798, 9.278], [1.193, 0.524, 4.313], [1.374, 0.035, 1.291], [2.364, 1.972, 9.875], [9.835, 3.866, 9.989], [0.438, 4.255, 5.83], [6.968, 5.407, 3.741], [8.004, 7.622, 1.481], [5.457, 2.467, 3.586], [2.332, 7.239, 8.29], [0.787, 7.025, 0.316], [3.961, 0.418, 4.906], [0.37, 7.295, 6.251], [3.428, 7.43, 5.355], [8.311, 5.008, 6.933], [5.701, 2.523, 6.911], [4.794, 4.038, 0.797], [9.372, 10.115, 6.34], [1.756, 1.279, 7.188], [7.301, 3.057, 9.002], [2.14, 4.745, 9.571], [0.916, 8.206, 2.827]], "O": [[4.659, 5.684, 1.402], [0.566, 5.312, 10.127], [1.104, 3.131, 9.335], [3.69, 2.366, 4.415], [8.533, 9.846, 9.3], [9.886, 10.268, 4.704], [7.092, 9.173, 1.898], [3.454, 3.57, 10.02], [6.936, 9.144, 4.545], [10.077, 5.681, 6.721], [6.17, 1.653, 8.576], [6.762, 7.095, 0.19], [8.799, 2.23, 9.502], [8.045, 6.152, 2.576], [2.32, 0.437, 5.691], [6.228, 8.95, 7.195], [6.682, 3.831, 3.045], [5.73, 6.612, 3.932], [6.367, 2.621, 5.182], [0.453, 7.262, 4.495], [1.238, 2.097, 3.609], [1.342, 8.563, 1.097], [7.574, 6.549, 7.744], [6.834, 3.85, 7.459], [7.927, 0.856, 6.2], [2.578, 1.395, 1.321], [4.297, 3.634, 6.805], [10.147, 4.713, 3.991], [3.063, 1.186, 8.366], [4.292, 8.9, 4.797], [5.229, 5.686, 9.004], [9.121, 3.478, 6.238], [5.324, 9.55, 10.023], [4.63, 6.491, 6.322], [6.518, 3.673, 0.301], [2.992, 6.687, 3.744], [3.74, 8.282, 8.542], [5.2, 0.633, 3.545], [9.335, 8.427, 6.678], [9.311, 8.321, 2.772], [8.819, 2.238, 3.693], [5.026, 0.831, 6.33], [0.679, 7.653, 8.714], [4.474, 3.014, 2.196], [0.752, 6.461, 2.257], [8.393, 4.648, 9.141], [2.625, 5.443, 7.964], [1.834, 4.051, 2.358], [9.258, 7.369, 0.293], [7.673, 5.673, 5.327], [2.086, 4.791, 5.102], [1.066, 0.591, 9.891], [4.627, 8.242, 2.029], [2.095, 7.647, 6.491], [10.009, 0.536, 1.842], [1.843, 9.694, 3.171], [7.263, 1.411, 1.727], [9.317, 3.568, 1.453], [0.121, 0.683, 7.474], [2.673, 6.599, 10.129], [1.508, 2.862, 6.466]], "Sc": [[4.645, 10.04, 8.24], [6.939, 0.295, 0.062], [6.48, 7.305, 5.986], [8.956, 7.952, 8.704]], "Zr": [[8.566, 0.087, 2.962], [4.635, 7.506, 0.019]]}}, "run_times": ["melt and quench on the learned potential PET-MAD-S 1.6 (with VASP's single points, to correct its pressure), 6 runs (99 to 101 atoms): 5,397 to 7,925 s each on 4 vCPUs (AMD EPYC).", "r²SCAN+rVV10 relaxation in VASP, 6 runs (99 to 101 atoms): 335 to 462 s each on 16 vCPUs (AMD EPYC, Intel Xeon).", "r²SCAN response to a field in VASP, 4 runs (99 to 101 atoms): 741 to 1,532 s each on 16 vCPUs (AMD EPYC).", "r²SCAN+rVV10 force constants in VASP, 4 runs (99 to 101 atoms): 422 to 882 s each on 16 vCPUs (AMD EPYC).", "r²SCAN+rVV10 elastic constants in VASP, 6 runs (99 to 101 atoms): 674 to 1,231 s each on 16 vCPUs (AMD EPYC, Intel Xeon).", "HSE06 levels in VASP, 4 runs (99 to 101 atoms): 142 to 160 s each on 16 vCPUs (AMD EPYC, Intel Xeon).", "r²SCAN optical spectrum in VASP, 4 runs (99 to 101 atoms): 379 to 798 s each on 16 vCPUs (AMD EPYC, Intel Xeon)."]}